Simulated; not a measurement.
{"material": "amorphous HfMgO₃ on monolayer MoTe₂", "family": "amorphous insulators on monolayer channels", "design": {"channel": "MoTe2", "host": "Hf", "guest": "Mg", "share": 0.5, "nitrogen": 0}, "what": "one periodic stack of amorphous HfMgO₃ and monolayer MoTe₂, with two interfaces", "formula": "Hf30Mg30Mo12H8O94Te24", "method": "A stack is periodic, with one perfect trigonal prismatic sheet of 12 formula units between the two faces of a film of the insulator. The film was melted and quenched alone by the learned potential PET-MAD, with every mass set to 25 u, and four hydrogens on each face, which extra anions balance (two H₂O in an oxide). Restraints kept it within 21 Å, the anions apart, and each hydrogen on an anion near its face. That potential, with D3's dispersion, laid the sheet on the film and set the stack's height. Then r²SCAN+rVV10 relaxed its atoms for up to about eight steps at Γ, and r²SCAN at one other k-point lined up the sheet and the film's middle by the potentials at their atoms. The insulator's edges are medians over 6 cells of the glass alone, which PET-MAD quenched and r²SCAN relaxed. They are from PBE0 with 1/ε∞ of exact exchange, in one snapshot of PET-MAD's zero-point and 300 K vibrations. The sheet is cut from the 2H crystal, as r²SCAN+rVV10 relaxes that. Its edges are the free sheet's in HSE06, each moved as spin–orbit coupling moves r²SCAN's. The code is our DFT code, but for the crystal, the spin–orbit shifts and the glass's ε∞, which are VASP's.", "check_against_measurements": {"summary": "This method failed its check, against 20 barriers for holes by photoemission on MoS₂ and WS₂ of one or more layers. A change of insulator was 1.31 eV off (root mean square), where 0.5 was allowed and predicting no change gives 1.28. The values were 1.0 eV off, and the worst, one each of TiO₂ and ZnO, 2.5 eV. Three changes of channel on silica were 0.95 eV off, against 0.57. Six conduction edges by internal photoemission were from 0.4 eV too low to 1.4 eV too high. These figures are from before hydrogen was tethered to the anions in the melt. The channel's gap, which the barrier for electrons subtracts, is unchecked, as are the density, the permittivity and the bonds.", "properties": {}}, "caveats": ["The barriers rest on the dipoles of the film's faces, which the potential and the assumed amount of hydrogen set, and the standard errors leave that out. The potential feels no long-range field, and nothing keeps a film unpolarised. So a stack's barriers are for the film's middle, between faces whose own can differ by 2 eV. An insulator that is grown on a sheet may meet it quite differently, and its screening of the sheet's gap isn't included.", "A stack has a gap if r²SCAN gives it over 0.3 eV at its one k-point. The others are averaged in, and the mean is unsound if they are the majority.", "By our own rule, a cell is partly crystallised if its cations' strongest Bragg peak is over half a perfect crystal's. Glassy ones have 0.15 to 0.4 of it, and some lie between.", "The hybrid's gaps of these glasses can miss those of real films by about 2 eV either way. Silica's is 9.9 eV against a measured 8.9 (Afanas'ev and Stesmans, 2000).", "The quick quench leaves defects in some films, such as molecules of water, or silicon with under four anions."], "this_stack": {"electron_barrier_ev": 2.425, "hole_barrier_ev": 2.369, "r2scan_gap_at_one_k_point_ev": 1.512}, "mean_of_all_stacks": {"electron_barrier_ev": 2.432, "hole_barrier_ev": 2.361, "percent_with_a_gap": 100.0}, "partly_crystallised": false, "strongest_bragg_peak_of_the_cations": 0.213, "closest_pair_across_without_hydrogen": {"atoms": "Te–O", "angstrom": 3.08}, "hydrogens_on_no_anion": 0, "oxygens_with_two_or_more_hydrogens": 0, "quench_ps": 14.7, "structure_from_learned_potential": {"lattice_angstrom": [[12.271, 0.0, 0.0], [-6.135, 10.627, 0.0], [0.0, 0.0, 24.722]], "sites_fractional": [["Mo", 0.2057, 0.695, 0.0708], ["Te", 0.8735, 0.3624, 0.9991], ["Te", 0.8805, 0.3689, 0.1418], ["Mo", 0.3726, 0.0286, 0.0718], ["Te", 0.04, 0.6973, 0.9979], ["Te", 0.04, 0.6962, 0.1437], ["Mo", 0.2071, 0.1946, 0.0718], ["Te", 0.8728, 0.8621, 0.9994], ["Te", 0.8729, 0.862, 0.1453], ["Mo", 0.3716, 0.5272, 0.0711], ["Te", 0.0406, 0.1938, 0.9992], ["Te", 0.0405, 0.1966, 0.1444], ["Mo", 0.54, 0.8631, 0.0714], ["Te", 0.2072, 0.5292, 0.9976], ["Te", 0.2073, 0.5299, 0.1438], ["Mo", 0.5399, 0.3623, 0.0722], ["Te", 0.2065, 0.0284, 0.999], ["Te", 0.2063, 0.0282, 0.1447], ["Mo", 0.7073, 0.6958, 0.0721], ["Te", 0.3734, 0.3599, 0.9985], ["Te", 0.3726, 0.3617, 0.1446], ["Mo", 0.8733, 0.0285, 0.0725], ["Te", 0.5392, 0.694, 0.9999], ["Te", 0.5389, 0.695, 0.1434], ["Mo", 0.7086, 0.1965, 0.0731], ["Te", 0.3733, 0.8625, 0.9986], ["Te", 0.3725, 0.8615, 0.1437], ["Mo", 0.8738, 0.5317, 0.0705], ["Te", 0.5428, 0.196, 0.0012], ["Te", 0.5386, 0.1947, 0.1445], ["Mo", 0.0399, 0.8628, 0.0718], ["Te", 0.7053, 0.5287, 0.9988], ["Te", 0.7074, 0.5286, 0.1447], ["Mo", 0.0434, 0.3634, 0.0706], ["Te", 0.7085, 0.0319, 0.9999], ["Te", 0.7057, 0.027, 0.1453], ["O", 0.996, 0.1068, 0.7583], ["O", 0.246, 0.8274, 0.7621], ["O", 0.2264, 0.9171, 0.477], ["Mg", 0.6862, 0.8501, 0.3227], ["O", 0.5772, 0.7315, 0.643], ["Hf", 0.8517, 0.1598, 0.7649], ["O", 0.2896, 0.4958, 0.6563], ["Mg", 0.6569, 0.4506, 0.6078], ["Mg", 0.8034, 0.026, 0.4187], ["O", 0.794, 0.2971, 0.7351], ["Hf", 0.6171, 0.7984, 0.8031], ["O", 0.5907, 0.1673, 0.5277], ["O", 0.8702, 0.8392, 0.6941], ["Mg", 0.2691, 0.0548, 0.8437], ["O", 0.5432, 0.3717, 0.4133], ["O", 0.3976, 0.6054, 0.5548], ["Hf", 0.6274, 0.2085, 0.7825], ["O", 0.3356, 0.8178, 0.3849], ["Hf", 0.0879, 0.3387, 0.3746], ["Mg", 0.6963, 0.1256, 0.3033], ["Hf", 0.5217, 0.2139, 0.3621], ["O", 0.6185, 0.8671, 0.3953], ["Hf", 0.5065, 0.9512, 0.4036], ["Hf", 0.7989, 0.6371, 0.4977], ["Hf", 0.9398, 0.7631, 0.6323], ["Mg", 0.2532, 0.6355, 0.3975], ["O", 0.5176, 0.3908, 0.7105], ["O", 0.0961, 0.0839, 0.2839], ["O", 0.8092, 0.1892, 0.5663], ["Mg", 0.0029, 0.2886, 0.575], ["O", 0.2474, 0.3373, 0.748], ["O", 0.6968, 0.4576, 0.5263], ["Hf", 0.0354, 0.5427, 0.4833], ["O", 0.5744, 0.3774, 0.3083], ["Mg", 0.9221, 0.5381, 0.378], ["O", 0.9947, 0.4386, 0.3483], ["O", 0.958, 0.1618, 0.8624], ["Hf", 0.1811, 0.9445, 0.7244], ["O", 0.8119, 0.0869, 0.689], ["O", 0.0905, 0.0947, 0.5345], ["O", 0.0877, 0.6459, 0.4131], ["Mg", 0.1671, 0.0642, 0.3484], ["O", 0.6274, 0.637, 0.4853], ["Hf", 0.9718, 0.0548, 0.6769], ["O", 0.07, 0.693, 0.6147], ["O", 0.5188, 0.8287, 0.7437], ["O", 0.3713, 0.4097, 0.4659], ["O", 0.6598, 0.8723, 0.8829], ["Hf", 0.7431, 0.1926, 0.6475], ["Hf", 0.9209, 0.9492, 0.5342], ["O", 0.4781, 0.4669, 0.832], ["O", 0.867, 0.9773, 0.6091], ["O", 0.8949, 0.8304, 0.4693], ["O", 0.0226, 0.3302, 0.7682], ["Mg", 0.1244, 0.7621, 0.8239], ["Mg", 0.1102, 0.4932, 0.8093], ["O", 0.4163, 0.1565, 0.891], ["O", 0.2137, 0.6823, 0.5206], ["O", 0.5034, 0.604, 0.7475], ["O", 0.9772, 0.4454, 0.5555], ["O", 0.2698, 0.496, 0.3602], ["Mg", 0.2081, 0.0797, 0.5899], ["Mg", 0.7329, 0.3838, 0.286], ["O", 0.7908, 0.7364, 0.5693], ["Hf", 0.2876, 0.5005, 0.4935], ["O", 0.3542, 0.7824, 0.6674], ["O", 0.3924, 0.663, 0.4509], ["O", 0.3092, 0.9698, 0.5748], ["O", 0.3127, 0.2445, 0.6314], ["Mg", 0.2153, 0.2285, 0.4904], ["Mg", 0.1901, 0.8314, 0.4072], ["O", 0.0561, 0.8759, 0.7952], ["O", 0.3427, 0.9904, 0.6861], ["O", 0.5284, 0.0534, 0.3352], ["O", 0.8263, 0.5783, 0.6356], ["O", 0.6049, 0.0203, 0.6134], ["Hf", 0.908, 0.821, 0.3887], ["Hf", 0.1273, 0.2381, 0.8133], ["Hf", 0.338, 0.2618, 0.7083], ["O", 0.1139, 0.0128, 0.6665], ["O", 0.7222, 0.7124, 0.7968], ["O", 0.1971, 0.4156, 0.8462], ["O", 0.346, 0.1958, 0.3537], ["O", 0.1324, 0.4614, 0.4499], ["O", 0.6875, 0.0934, 0.4425], ["O", 0.7262, 0.2466, 0.2471], ["Hf", 0.1542, 0.8066, 0.5419], ["O", 0.4736, 0.0456, 0.8043], ["O", 0.7534, 0.9807, 0.7948], ["O", 0.0652, 0.2827, 0.2994], ["O", 0.8654, 0.4112, 0.4559], ["Hf", 0.3627, 0.5311, 0.8072], ["O", 0.4738, 0.9329, 0.4917], ["Mg", 0.3323, 0.4052, 0.5997], ["Mg", 0.9454, 0.0909, 0.3094], ["O", 0.7432, 0.3472, 0.6182], ["Mg", 0.6839, 0.9135, 0.6269], ["O", 0.8228, 0.5456, 0.318], ["Hf", 0.6658, 0.0387, 0.5226], ["O", 0.5122, 0.5526, 0.3684], ["O", 0.1853, 0.2495, 0.4066], ["O", 0.087, 0.8876, 0.3705], ["Hf", 0.423, 0.6666, 0.688], ["Mg", 0.4101, 0.5683, 0.3104], ["O", 0.2535, 0.5684, 0.7514], ["Hf", 0.6747, 0.5366, 0.3581], ["O", 0.5946, 0.345, 0.8087], ["Hf", 0.8902, 0.7596, 0.7597], ["O", 0.9024, 0.972, 0.3737], ["O", 0.4561, 0.095, 0.4249], ["O", 0.0416, 0.5271, 0.6973], ["O", 0.6025, 0.8456, 0.5474], ["Hf", 0.9408, 0.4985, 0.6261], ["O", 0.3632, 0.2064, 0.5137], ["O", 0.9197, 0.2013, 0.3956], ["Hf", 0.5871, 0.6697, 0.5639], ["O", 0.0244, 0.5839, 0.8121], ["O", 0.5896, 0.1045, 0.711], ["O", 0.7439, 0.1779, 0.8277], ["O", 0.4508, 0.6918, 0.842], ["O", 0.0455, 0.8811, 0.5729], ["Mg", 0.1757, 0.7005, 0.7002], ["O", 0.2428, 0.2028, 0.8521], ["Mg", 0.4111, 0.7636, 0.5175], ["Mg", 0.5558, 0.6925, 0.4242], ["O", 0.7441, 0.7262, 0.344], ["Mg", 0.4355, 0.3068, 0.861], ["O", 0.951, 0.3336, 0.6468], ["Hf", 0.408, 0.0715, 0.503], ["O", 0.2122, 0.8899, 0.8776], ["Mg", 0.7578, 0.3284, 0.5302], ["O", 0.977, 0.6659, 0.5114], ["O", 0.2808, 0.1148, 0.7603], ["Hf", 0.1183, 0.3969, 0.6948], ["Hf", 0.3722, 0.3636, 0.3834], ["Mg", 0.7657, 0.0496, 0.8693], ["Hf", 0.6092, 0.5056, 0.7722], ["O", 0.3593, 0.3882, 0.2903], ["Mg", 0.8054, 0.2621, 0.4116], ["O", 0.5231, 0.7337, 0.2837], ["Hf", 0.4352, 0.9361, 0.7408], ["Mg", 0.9033, 0.4869, 0.7551], ["O", 0.7124, 0.2808, 0.3526], ["O", 0.0295, 0.7622, 0.7049], ["Mg", 0.5152, 0.3893, 0.4976], ["O", 0.7972, 0.5679, 0.7553], ["O", 0.7675, 0.0206, 0.2949], ["O", 0.8155, 0.613, 0.4169], ["O", 0.8199, 0.013, 0.498], ["O", 0.1863, 0.354, 0.5453], ["Mg", 0.1885, 0.2546, 0.2652], ["O", 0.0813, 0.233, 0.6565], ["Mg", 0.4202, 0.9514, 0.625], ["O", 0.521, 0.4838, 0.5835], ["H", 0.7489, 0.2312, 0.2122], ["H", 0.4979, 0.7804, 0.2609], ["H", 0.4317, 0.3759, 0.2832], ["H", 0.9788, 0.4093, 0.3115], ["H", 0.9841, 0.2154, 0.8942], ["H", 0.482, 0.1333, 0.8902], ["H", 0.5948, 0.8198, 0.908], ["H", 0.2772, 0.8936, 0.9005]]}, "structure_after_r2scan": {"lattice_angstrom": [[12.271, 0.0, 0.0], [-6.135, 10.627, 0.0], [0.0, 0.0, 24.722]], "sites_fractional": [["Mo", 0.2483, 0.7023, 0.0694], ["Te", 0.9178, 0.3719, 0.9963], ["Te", 0.9201, 0.3721, 0.1391], ["Mo", 0.4156, 0.0379, 0.068], ["Te", 0.0808, 0.7026, 0.9975], ["Te", 0.0825, 0.7032, 0.1429], ["Mo", 0.2503, 0.2045, 0.0692], ["Te", 0.9179, 0.8718, 0.9969], ["Te", 0.916, 0.8711, 0.1432], ["Mo", 0.4172, 0.5377, 0.0686], ["Te", 0.0845, 0.2043, 0.9961], ["Te", 0.0861, 0.2069, 0.142], ["Mo", 0.5838, 0.8703, 0.0683], ["Te", 0.2516, 0.539, 0.9951], ["Te", 0.2521, 0.5378, 0.1421], ["Mo", 0.5832, 0.3698, 0.068], ["Te", 0.2461, 0.0366, 0.9972], ["Te", 0.2509, 0.0379, 0.1425], ["Mo", 0.7506, 0.7045, 0.0693], ["Te", 0.416, 0.37, 0.9952], ["Te", 0.4183, 0.3713, 0.1412], ["Mo", 0.9181, 0.0389, 0.0699], ["Te", 0.5844, 0.7028, 0.9961], ["Te", 0.5837, 0.7043, 0.1416], ["Mo", 0.7485, 0.204, 0.0688], ["Te", 0.4145, 0.8692, 0.9964], ["Te", 0.4169, 0.8713, 0.141], ["Mo", 0.9155, 0.5381, 0.0694], ["Te", 0.5825, 0.2033, 0.9947], ["Te", 0.5811, 0.2029, 0.1411], ["Mo", 0.0824, 0.8702, 0.0705], ["Te", 0.7502, 0.5382, 0.9959], ["Te", 0.7482, 0.5359, 0.142], ["Mo", 0.0875, 0.3725, 0.0682], ["Te", 0.7517, 0.0395, 0.9972], ["Te", 0.7488, 0.0375, 0.1419], ["O", 0.9753, 0.0963, 0.7656], ["O", 0.2307, 0.816, 0.7664], ["O", 0.2224, 0.919, 0.4799], ["Mg", 0.6774, 0.8519, 0.3232], ["O", 0.5679, 0.7222, 0.6451], ["Hf", 0.8378, 0.1565, 0.7693], ["O", 0.2864, 0.4767, 0.6612], ["Mg", 0.654, 0.4475, 0.6056], ["Mg", 0.8023, 0.0332, 0.4196], ["O", 0.7739, 0.2782, 0.7279], ["Hf", 0.602, 0.7935, 0.8097], ["O", 0.5829, 0.1664, 0.5324], ["O", 0.8638, 0.8412, 0.6982], ["Mg", 0.1804, 0.9976, 0.8665], ["O", 0.5433, 0.3801, 0.4118], ["O", 0.3906, 0.6003, 0.556], ["Hf", 0.6014, 0.1838, 0.7723], ["O", 0.3339, 0.8243, 0.3852], ["Hf", 0.0844, 0.3451, 0.3741], ["Mg", 0.7, 0.136, 0.3032], ["Hf", 0.5197, 0.2201, 0.3613], ["O", 0.6153, 0.8718, 0.3963], ["Hf", 0.5051, 0.9578, 0.4033], ["Hf", 0.7966, 0.6403, 0.4985], ["Hf", 0.9295, 0.76, 0.6353], ["Mg", 0.2513, 0.6417, 0.3978], ["O", 0.4655, 0.373, 0.7068], ["O", 0.0917, 0.0867, 0.2853], ["O", 0.8103, 0.1968, 0.5625], ["Mg", 0.0011, 0.2993, 0.5682], ["O", 0.2254, 0.3281, 0.7593], ["O", 0.6967, 0.4594, 0.5259], ["Hf", 0.034, 0.5525, 0.4842], ["O", 0.575, 0.3834, 0.3069], ["Mg", 0.9216, 0.5454, 0.3783], ["O", 0.0035, 0.4558, 0.3466], ["O", 0.9216, 0.1714, 0.8618], ["Hf", 0.1766, 0.9486, 0.7341], ["O", 0.8052, 0.0839, 0.6917], ["O", 0.0845, 0.0915, 0.5315], ["O", 0.0858, 0.6548, 0.4148], ["Mg", 0.1601, 0.0758, 0.3528], ["O", 0.623, 0.6364, 0.4861], ["Hf", 0.9565, 0.0459, 0.6841], ["O", 0.064, 0.6934, 0.6184], ["O", 0.5055, 0.8106, 0.7466], ["O", 0.3671, 0.4135, 0.464], ["O", 0.612, 0.8802, 0.8855], ["Hf", 0.7509, 0.1928, 0.6444], ["Hf", 0.9143, 0.9494, 0.5359], ["O", 0.4427, 0.4189, 0.8275], ["O", 0.8647, 0.98, 0.6122], ["O", 0.8917, 0.8329, 0.4714], ["O", 0.0054, 0.3286, 0.7704], ["Mg", 0.1068, 0.7431, 0.8247], ["Mg", 0.0982, 0.4901, 0.8112], ["O", 0.3661, 0.0993, 0.8749], ["O", 0.2107, 0.6889, 0.5238], ["O", 0.4976, 0.5958, 0.7549], ["O", 0.9786, 0.4523, 0.5559], ["O", 0.2692, 0.4992, 0.3614], ["Mg", 0.1958, 0.074, 0.589], ["Mg", 0.7366, 0.3922, 0.2868], ["O", 0.7874, 0.7389, 0.571], ["Hf", 0.2834, 0.5022, 0.4927], ["O", 0.335, 0.7546, 0.6745], ["O", 0.3885, 0.6671, 0.4523], ["O", 0.3114, 0.983, 0.5764], ["O", 0.3004, 0.2383, 0.6223], ["Mg", 0.2116, 0.2289, 0.4888], ["Mg", 0.189, 0.8394, 0.4084], ["O", 0.0469, 0.8706, 0.8045], ["O", 0.3057, 0.9546, 0.6847], ["O", 0.5302, 0.0619, 0.334], ["O", 0.8208, 0.5753, 0.6363], ["O", 0.6116, 0.0236, 0.6108], ["Hf", 0.9066, 0.8284, 0.3905], ["Hf", 0.1002, 0.2302, 0.8204], ["Hf", 0.2752, 0.2405, 0.7001], ["O", 0.1196, 0.0332, 0.6785], ["O", 0.7327, 0.7422, 0.8063], ["O", 0.1775, 0.409, 0.8534], ["O", 0.3445, 0.2015, 0.3532], ["O", 0.1283, 0.4678, 0.4501], ["O", 0.6845, 0.0988, 0.4436], ["O", 0.7537, 0.2666, 0.2476], ["Hf", 0.1553, 0.8138, 0.5461], ["O", 0.4748, 0.0164, 0.8008], ["O", 0.7279, 0.9799, 0.7984], ["O", 0.0585, 0.2855, 0.2994], ["O", 0.8651, 0.4191, 0.4568], ["Hf", 0.3468, 0.5097, 0.8133], ["O", 0.4716, 0.9351, 0.4909], ["Mg", 0.3314, 0.405, 0.5973], ["Mg", 0.9417, 0.0928, 0.3104], ["O", 0.7435, 0.3464, 0.6185], ["Mg", 0.6744, 0.9052, 0.6282], ["O", 0.8235, 0.5549, 0.3182], ["Hf", 0.6601, 0.0362, 0.5231], ["O", 0.5104, 0.5589, 0.3669], ["O", 0.1806, 0.2508, 0.4035], ["O", 0.0854, 0.8967, 0.3734], ["Hf", 0.4144, 0.6515, 0.6927], ["Mg", 0.4057, 0.5719, 0.3093], ["O", 0.2451, 0.5525, 0.7564], ["Hf", 0.6738, 0.5434, 0.3577], ["O", 0.5626, 0.3119, 0.7952], ["Hf", 0.8748, 0.7542, 0.7653], ["O", 0.9078, 0.9831, 0.3775], ["O", 0.4574, 0.1014, 0.4245], ["O", 0.0314, 0.5266, 0.6991], ["O", 0.5964, 0.842, 0.5485], ["Hf", 0.9373, 0.4966, 0.627], ["O", 0.3643, 0.2129, 0.5075], ["O", 0.9172, 0.2107, 0.3974], ["Hf", 0.5803, 0.6671, 0.5651], ["O", 0.9988, 0.5679, 0.8136], ["O", 0.5508, 0.0848, 0.6995], ["O", 0.7272, 0.1876, 0.8249], ["O", 0.4425, 0.6681, 0.8505], ["O", 0.0452, 0.888, 0.5808], ["Mg", 0.1563, 0.7125, 0.6908], ["O", 0.1862, 0.1581, 0.8573], ["Mg", 0.4057, 0.7659, 0.52], ["Mg", 0.5519, 0.696, 0.4252], ["O", 0.7434, 0.735, 0.3451], ["Mg", 0.3772, 0.235, 0.8305], ["O", 0.9577, 0.3306, 0.6449], ["Hf", 0.4046, 0.0759, 0.5024], ["O", 0.176, 0.8415, 0.889], ["Mg", 0.7533, 0.3284, 0.5301], ["O", 0.9759, 0.6741, 0.5153], ["O", 0.2873, 0.1284, 0.7597], ["Hf", 0.1147, 0.3975, 0.7005], ["Hf", 0.3702, 0.3696, 0.3822], ["Mg", 0.7246, 0.0533, 0.8698], ["Hf", 0.5714, 0.4724, 0.7657], ["O", 0.3537, 0.3918, 0.2882], ["Mg", 0.8002, 0.2674, 0.4136], ["O", 0.5153, 0.7388, 0.2833], ["Hf", 0.4105, 0.9048, 0.737], ["Mg", 0.8813, 0.4759, 0.7556], ["O", 0.712, 0.2894, 0.3538], ["O", 0.0219, 0.77, 0.7083], ["Mg", 0.5146, 0.3972, 0.4958], ["O", 0.7718, 0.5628, 0.7554], ["O", 0.764, 0.024, 0.2978], ["O", 0.8126, 0.6182, 0.4178], ["O", 0.8133, 0.0118, 0.4992], ["O", 0.1805, 0.3528, 0.5435], ["Mg", 0.1815, 0.2564, 0.2651], ["O", 0.0925, 0.2287, 0.6731], ["Mg", 0.4458, 0.0198, 0.6298], ["O", 0.519, 0.4814, 0.5815], ["H", 0.8217, 0.2768, 0.2249], ["H", 0.4892, 0.7867, 0.2617], ["H", 0.4251, 0.379, 0.2799], ["H", 0.9877, 0.4281, 0.3095], ["H", 0.9345, 0.2463, 0.8806], ["H", 0.4138, 0.0622, 0.8605], ["H", 0.5347, 0.8239, 0.9038], ["H", 0.2568, 0.8608, 0.903]]}, "definitions": "The barrier for holes is the channel's valence edge less the insulator's, and that for electrons is the insulator's conduction edge less the channel's. By our own rule, the glass's valence edge passes over one filled level for every 20 anions, which in oxides usually puts it 0.2 to 0.7 eV under the highest, and with nitrogen can put it further. Its conduction edge passes over up to as many empty levels that are spread over fewer than ten atoms.", "run_times": ["r²SCAN and HSE06 on the channel in our DFT code, 2 runs (3 to 12 atoms): 17 to 235 s each on 16 vCPUs (AMD EPYC, Intel Xeon).", "melt, quench and vibrations of the glass with PET-MAD, 6 runs (110 atoms): 1,648 to 2,528 s each on 4 vCPUs (AMD EPYC).", "r²SCAN relaxation of the glass in our DFT code, 6 runs (110 atoms): 123 to 495 s each on 16 vCPUs (AMD EPYC, Intel Xeon).", "levels of the glass in our DFT code, once with HSE06 and twice with dielectric-dependent PBE0, 6 runs (110 atoms): 381 to 506 s each on 16 vCPUs (AMD EPYC).", "melt and quench of the film with PET-MAD, 16 runs (162 atoms): 2,779 to 4,248 s each on 4 vCPUs (AMD EPYC).", "relaxation of the sheet on the film with PET-MAD and D3, 16 runs (198 atoms): 366 to 785 s each on 4 vCPUs (AMD EPYC, Intel Xeon).", "r²SCAN+rVV10 relaxation of the stack in our DFT code, 15 runs (198 atoms): 132 to 308 s each on 16 vCPUs (AMD EPYC, Intel Xeon).", "r²SCAN+rVV10 relaxation of the stack in our DFT code, with no result as it stopped with an error, 2 runs: 454 to 759 s each on 16 vCPUs (AMD EPYC, Intel Xeon)."]}